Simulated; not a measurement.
{"formula": "Tl4SnS4", "space_group": "P2_1/c", "property": "band gap", "method": {"name": "HSE06, without phonons or spin–orbit coupling, but for the values that name the coupling", "program": "dft", "known_error": "In our tests on 56 compounds of Tl, Pb or Bi, HSE06 without spin–orbit coupling missed the measured gap by 0.5 eV on average, and was usually too wide."}, "notes": ["HSE06's band edges were sought on its k-mesh, at points where the ground state's bands lie at or near their edges, and where its own levels pointed to a narrower gap. So a place that symmetry doesn't fix is usually taken from those bands, and is only rough.", "The change that spin–orbit coupling makes to the gap is from HSE06 made self-consistent with it.", "HSE06's band edges weren't searched for again with the coupling, so its gap with that may really be narrower.", "In our tests on 16 gaps under 4 eV, HSE06 with the coupling was 0.2 eV narrower than measured on average, and it can be 1 eV narrower in an ionic crystal.", "Coordinates of k are in the reciprocal axes of the conventional cell."], "caution": "The crystal's structure or ground state is in some doubt; see the notes after the results.", "structure": {"cell": {"a": 8.313, "b": 8.215, "c": 15.312, "beta": 103.65}, "sites": [["Tl", "4e", 0.0269, 0.0184, 0.1227], ["Tl", "4e", 0.1996, 0.101, 0.6344], ["Tl", "4e", 0.3903, 0.6731, 0.6129], ["Tl", "4e", 0.3964, 0.7032, 0.3609], ["Sn", "4e", 0.2084, 0.1157, 0.3793], ["S", "4e", 0.0559, 0.6869, 0.2171], ["S", "4e", 0.1762, 0.6196, 0.9674], ["S", "4e", 0.3025, 0.1481, 0.9687], ["S", "4e", 0.405, 0.0545, 0.2913]], "relaxed_in": "r²SCAN+rVV10", "starting_structure": "a measured one from the Crystallography Open Database"}, "values": {"band_gap_eV": 2.14, "gap_type": "indirect", "valence_top_at": "near k = (0.2, 0.17, −0.05)", "conduction_bottom_at": "near k = (0.46, 0.34, 0.01)", "least_direct_gap_eV": 2.24, "least_direct_gap_at": "near k = (0.46, 0.34, 0.01)", "band_gap_with_spin_orbit_eV": 1.98, "least_direct_gap_with_spin_orbit_eV": 2.09}, "measured": ["Measured: band gap 2.0 eV.", "Measured: band gap 1.31 eV."], "ground_state": {"method": "r²SCAN+rVV10", "program": "dft", "energy_above_hull_meV_per_atom": 0, "band_gap_eV": 1.8, "band_gap_with_spin_orbit_eV": 1.66, "magnetic_order": "none"}, "notes_on_the_results": {"notes": ["At their nearest, the two edges' k-points lie 0.25 Å⁻¹ apart.", "The remaining notes are on the crystal's structure and ground state.", "The ground state's band edges weren't searched for again with spin–orbit coupling, so its gap with that may be too wide."]}, "run_times": {"this_property": ["HSE06 single point with band energies, 2 runs (36 atoms): 27 s (4 k-points, bands at 2 k-points) and 63 s (9 k-points, bands at 10 k-points) on 32 vCPUs (AMD EPYC).", "HSE06+SOC single point with band energies (36 atoms, 4 k-points, bands at 2 k-points): 2.6 min on 32 vCPUs (AMD EPYC).", "Together these used 2.2 vCPU-hours."]}}